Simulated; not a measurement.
{"formula": "ZrCrMn", "space_group": "Pm", "property": "plasma frequency and Fermi velocity", "method": {"name": "r²SCAN", "program": "The DFT code and BoltzTraP2 26.3.1", "known_error": "In our tests on 28 metals, its plasma frequencies missed the measured ones by 13% in the median and were mostly too high, most of all in the magnets Fe and FeSn, at 1.7 and 2.6 times the measured."}, "notes": ["BoltzTraP2 interpolated the bands from 820 irreducible k-points. The sums over the Fermi surface are at 300 K, without spin–orbit coupling. The plasma frequency is Drude's, unscreened. All electrons are taken to have one mean free path λ, which isn't calculated. Correlations that make electrons heavier are left out.", "These are the figures of the magnetic order that is given, and can change much with that order.", "The remaining notes are on the crystal's structure and ground state.", "r²SCAN puts the magnetic metals Cr, Fe and Co too low in energy beside many of their compounds, so one that has been made can seem unstable, most of all where that element is among its competing phases.", "A non-collinear magnetic order, of which none was calculated, may be lower.", "r²SCAN can give a metal moments that are too large, or that the real one lacks, and can choose the wrong order.", "r²SCAN's large moments on Cr or Mn made several metals' volumes over 5% too large in our tests."], "structure": {"cell": {"a": 5.173, "b": 8.503, "c": 5.177, "beta": 118.82}, "sites": [["Zr", "2c", 0, 0.1861, 0], ["Zr", "2c", 0.3354, 0.3124, 0.6622], ["Cr", "1a", 0.4871, 0, 0.519], ["Cr", "1a", 0.9946, 0, 0.5089], ["Cr", "2c", 0.6704, 0.2519, 0.3282], ["Mn", "1a", 0.4942, 0, 0.008], ["Mn", "1b", 0.3494, 0.5, 0.1509], ["Mn", "1b", 0.8492, 0.5, 0.6505], ["Mn", "1b", 0.8575, 0.5, 0.1404]], "relaxed_in": "r²SCAN", "starting_structure": "a calculated one from the Materials Project"}, "values": {"plasma_frequency_eV": 2.19, "rms_fermi_velocity_1e5_m_per_s": 2.13, "resistivity_times_mean_free_path_1e-16_ohm_m2": 23.0, "lowest_plasma_frequency_eV": 1.82, "highest_plasma_frequency_eV": 2.77, "resistivity_times_mean_free_path_along_best_axis_1e-16_ohm_m2": 14.8, "resistivity_times_mean_free_path_along_worst_axis_1e-16_ohm_m2": 31.8, "spin_polarisation_of_current_percent": -27}, "ground_state": {"method": "r²SCAN", "program": "dft", "energy_above_hull_meV_per_atom": 59, "magnetic_order": "ferrimagnetic"}, "notes_on_the_results": {"notes": ["The plasma frequency is 2.77 eV along [101], 1.86 along [10−1] and 1.82 along b, with a root mean square of 2.19.", "The resistivity times λ is 14.8 × 10⁻¹⁶ Ω m² along [101], 31.7 along b and 31.8 along [10−1], with a harmonic mean of 23.0.", "The mean plasma frequency is 1.32 eV for the majority spin and 1.75 eV for the minority spin, which add in squares. In these sums the two spins have 0.25 and 0.42 states per eV and atom, with root-mean-square velocities of 2.09 and 2.16 × 10⁵ m/s. With one relaxation time, the current's spin polarisation is 27%, in favour of the minority spin.", "The remaining notes are on the crystal's structure and ground state.", "The crystal's relaxation began in space group Amm2 with 12 atoms in the primitive cell, and didn't keep that symmetry."]}, "run_times": {"this_property": ["r²SCAN single point with band energies, 6 runs (12 atoms, 480 k-points, spin-polarised): from 95 s (bands at 326 k-points) to 3.1 min (bands at 320 k-points) on 16 vCPUs (AMD EPYC), summing to 13 min.", "BoltzTraP2, band interpolation and Boltzmann transport, 3 runs (12 atoms, 15 bands): from 6 s (124 irreducible k-points) to 12 s (820 irreducible k-points) on 4 vCPUs (AMD EPYC), summing to 26 s.", "Together these used 3.6 vCPU-hours."]}}